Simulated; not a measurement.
{"formula": "Bi2Mo3O12", "space_group": "P2_1/c", "property": "an insulator's quasiparticle gap, as photoemission measures it", "method": {"name": "G₀W₀, starting from the crystal as relaxed in r²SCAN", "program": "dft", "settings": {"start": "HSE06"}, "as_run": ["G₀W₀ from HSE06, by the DFT code, on the structure that r²SCAN relaxed in the DFT code, with the screening's full dependence on frequency and without spin–orbit coupling or phonons."], "by_quantity": ["band gap, least direct gap: G₀W₀ from HSE06"], "in_general": "One step of many-body perturbation theory corrects a starting functional's band edges for screened exchange and correlation. Excitons, phonons and spin–orbit coupling, which usually lower absorption edges, are left out. Started from r²SCAN it averaged 0.1 eV above 24 simple solids' measured gaps, and started from HSE06 0.3, scattering by 0.2. From r²SCAN, shallow filled d levels left gaps too narrow, by 1.4 eV in CuCl and 0.5 in ZnO, probably partly because our basis is incomplete. The DFT code calculates the quasiparticle levels. Our own scripts extrapolate them in plane waves and k-points, interpolate the corrections onto the crystal's denser bands, and for heavy atoms may estimate spin–orbit coupling from its effect in r²SCAN."}, "notes": ["G₀W₀ from HSE06, by the DFT code, on the structure that r²SCAN relaxed in the DFT code, with the screening's full dependence on frequency and without spin–orbit coupling or phonons."], "caution": "Some of these results are doubtful; see the notes after them.", "values": {"band_gap_by_G₀W₀_from_HSE06_in_eV": 4.45, "least_direct_gap_by_G₀W₀_from_HSE06_in_eV": 4.48, "excess_of_the_least_direct_gap_over_the_band_gap_by_G₀W₀_from_HSE06_in_eV": 0.03}, "structure": {"cell": {"a": 7.709, "b": 11.463, "c": 11.951, "beta": 114.61}, "sites": [["Bi", "4e", 0.09, 0.1294, 0.4181], ["Bi", "4e", 0.2634, 0.6329, 0.7562], ["Mo", "4e", 0.0435, 0.6139, 0.4191], ["Mo", "4e", 0.2601, 0.1321, 0.8006], ["Mo", "4e", 0.4241, 0.6501, 0.1073], ["O", "4e", 0.0444, 0.2087, 0.8007], ["O", "4e", 0.0606, 0.0542, 0.2394], ["O", "4e", 0.1276, 0.2108, 0.0783], ["O", "4e", 0.1345, 0.5493, 0.5777], ["O", "4e", 0.1564, 0.0584, 0.6603], ["O", "4e", 0.2219, 0.6962, 0.1489], ["O", "4e", 0.2319, 0.7043, 0.4328], ["O", "4e", 0.2962, 0.5606, 0.9791], ["O", "4e", 0.3035, 0.0289, 0.9111], ["O", "4e", 0.3754, 0.2069, 0.4284], ["O", "4e", 0.4568, 0.0503, 0.2799], ["O", "4e", 0.4881, 0.185, 0.7973]], "relaxed_in": "r²SCAN", "starting_structure": "a calculated one from the Materials Project"}, "notes_on_the_results": {"notes": ["Band gap by G₀W₀: 4.45 eV, indirect, from a point near k = (0.17, 0, 0.33) to Γ. At their nearest, the two edges' k-points lie 0.29 Å⁻¹ apart. The least direct gap is 4.48 eV, at a point near k = (0.1, 0, 0.4). Other k-points, in another valley or along a flat band, lie so near an edge in energy that whether the gap is direct is too close to tell. Taken at face value, the conduction band is 0.02 eV higher at the zone-boundary point k = (0, 0, 0.5) than at Γ. Here k is in the reciprocal axes of the conventional cell.", "In HSE06, G₀W₀'s two edge states lie 3.70 eV apart. With bare exact exchange in place of HSE06's exchange and correlation they would lie 11.4 eV apart, so screening takes back 6.9 eV. The quasiparticles' weights Z are 0.79 at the top and 0.80 at the bottom.", "Convergence: 4 k-points, with the screening and the empty bands cut off at 100 eV, give an unconverged 4.28 eV. Extrapolating the mesh, from 2 and 4 points, changes that by −0.02 eV. Extrapolating the basis, by runs with harder PAW files and cutoffs of up to 260 eV on a coarser mesh, from r²SCAN, and by a remainder that is fitted to higher cutoffs in small cells, changes it by +0.18 eV. An edge lies between the mesh's points, where the correction is interpolated. The numerical error is about ±0.07 eV, mostly from the basis.", "Spin–orbit coupling narrows r²SCAN's gap by 0.19 eV."], "on_the_method": {"caveats": ["An edge lies between the mesh's points, where the correction is interpolated. The numerical error is about ±0.07 eV, mostly from the basis."], "uncertainty_of_the_calculation": {"band gap": "0.07 eV"}}}, "run_times": {"this_calculation": ["G₀W₀@HSE06 quasiparticle energies with their ground state (68 atoms, 2 k-points, 2,468 bands, 100 eV screening cutoff): 1.9 min on 16 vCPUs (AMD EPYC).", "G₀W₀@HSE06 quasiparticle energies with their ground state (68 atoms, 4 k-points, 2,468 bands, 100 eV screening cutoff): 2.1 min on 60 vCPUs (AMD EPYC).", "G₀W₀@r²SCAN quasiparticle energies with their ground state, 2 runs (68 atoms, 1 k-point): 46 s (2,468 bands, 100 eV screening cutoff) and 50 s (2,666 bands, 105 eV screening cutoff) on 16 vCPUs.", "G₀W₀@r²SCAN quasiparticle energies with their ground state, 2 runs (68 atoms, 1 k-point): 76 s (4,941 bands, 165 eV screening cutoff) and 4.1 min (9,461 bands, 260 eV screening cutoff) on 60 vCPUs (AMD EPYC).", "r²SCAN single point with band energies, 2 runs (68 atoms, 12 k-points): 22 s (bands at 5 k-points) and 26 s (bands at 1 k-point) on 16 vCPUs (Intel Xeon).", "r²SCAN+SOC single point with band energies (68 atoms, 12 k-points, with a search for the band edges over many further k-points): 2.8 min on 16 vCPUs (AMD EPYC).", "Together these used 9.4 vCPU-hours."]}}